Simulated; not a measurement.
{"series": "Si on P in GaP", "what_changes": "the dopant's concentration, and with it the shape of its ordered array", "about": "These values are gathered from the members' own records, and the series may have further members that aren't given here. A pair of members is compared in the methods that have both. The methods disagree on it if two put it in opposite orders, each by more than any stated margin, and it's otherwise too close to tell if one is within that margin. Signs are counted likewise. A percentage is null where the mean size is within the margin. Agreement between methods doesn't show that they're right.", "quantities": [{"quantity": "free electrons for each dopant, with holes negative", "methods_and_checks": ["Plane-wave PAW calculations in VASP 6.6.1 (our patched build) of ordered supercells with the undoped lattice, on r²SCAN's structures (with rVV10 in a layered host), with no spin–orbit coupling. Our own script unfolds their bands onto the host's."], "members": [{"member": "1.56% of the P sites (3.9×10²⁰ cm⁻³)", "r²SCAN": -1.0, "TASK": -1.0, "LAK": -1.0}, {"member": "3.12% of the P sites (7.7×10²⁰ cm⁻³)", "HSE06": -1.0, "r²SCAN": -1.0, "TASK": -1.0, "LAK": -1.0}, {"member": "6.25% of the P sites (1.5×10²¹ cm⁻³)", "note": "In HSE06, r²SCAN, TASK and LAK it mixes so much with the band that its mass is rough.", "HSE06": -1.0, "r²SCAN": -1.0, "TASK": -1.0, "LAK": -1.0}], "agreement": {"margin": 0.15, "all methods": {"on_each_member's_sign": {"agree": 3, "disagree": 0}, "on_each_pair's_order": {"agree": 0, "disagree": 0, "too_close_to_tell": 3}}, "TASK against r²SCAN": {"on_each_member's_sign": {"agree": 3, "disagree": 0}, "on_each_pair's_order": {"agree": 0, "disagree": 0, "too_close_to_tell": 3}, "mean_difference": 0.0, "mean_absolute_difference_as_percent_of_the_mean_size": 0.0, "mean_absolute_difference_in_changes_between_members_as_percent_of_their_mean_size": null}, "LAK against r²SCAN": {"on_each_member's_sign": {"agree": 3, "disagree": 0}, "on_each_pair's_order": {"agree": 0, "disagree": 0, "too_close_to_tell": 3}, "mean_difference": 0.0, "mean_absolute_difference_as_percent_of_the_mean_size": 0.0, "mean_absolute_difference_in_changes_between_members_as_percent_of_their_mean_size": null}, "HSE06 against r²SCAN": {"on_each_member's_sign": {"agree": 2, "disagree": 0}, "on_each_pair's_order": {"agree": 0, "disagree": 0, "too_close_to_tell": 1}, "mean_difference": 0.0, "mean_absolute_difference_as_percent_of_the_mean_size": 0.0, "mean_absolute_difference_in_changes_between_members_as_percent_of_their_mean_size": null}}}, {"quantity": "the change in the gap between the host's band edges, at the undoped lattice, in eV", "methods_and_checks": ["Plane-wave PAW calculations in VASP 6.6.1 (our patched build) of ordered supercells with the undoped lattice, on r²SCAN's structures (with rVV10 in a layered host), with no spin–orbit coupling. Our own script unfolds their bands onto the host's. None of these functionals has the carriers' dynamical screening, which narrows a real doped crystal's gap, and only the hybrid has part of their exchange. The gap's narrowing by carriers missed our check: for Si in β-Ga₂O₃ and Zn in GaAs, HSE06 gave only about 12% of that inferred from measurements, and the meta-GGAs about 5%. For 11 isovalent dopants in tetrahedral hosts and In₂O₃, HSE06's change of gap, with the lattice free, always had the measured sign, and a median error of 0.02 eV, or 18% (15 to 34% in the meta-GGAs). It missed our check on the differences between one host's dopants. The array's shape matters. For 147 dopants in two shapes of cell, scaled to one concentration, r²SCAN's change of gap differed by a median of 0.012 eV (28% of it), and for one in ten by over 0.04 eV, or more than its own size. The edges are the host's own, at Γ and at 0.86 of the way from Γ to X, and each is the mean of any states that the dopant splits, at one k-point of the cell. Its own states, a split-off one or another valley may lie further into the gap."], "members": [{"member": "1.56% of the P sites (3.9×10²⁰ cm⁻³)", "r²SCAN": -0.093, "TASK": -0.106, "LAK": -0.104}, {"member": "3.12% of the P sites (7.7×10²⁰ cm⁻³)", "HSE06": -0.152, "r²SCAN": -0.12, "TASK": -0.138, "LAK": -0.132}, {"member": "6.25% of the P sites (1.5×10²¹ cm⁻³)", "note": "In HSE06, r²SCAN, TASK and LAK it mixes so much with the band that its mass is rough.", "HSE06": -0.23, "r²SCAN": -0.19, "TASK": -0.221, "LAK": -0.205}], "agreement": {"margin": 0.01, "all methods": {"on_each_member's_sign": {"agree": 3, "disagree": 0}, "on_each_pair's_order": {"agree": 3, "disagree": 0}}, "TASK against r²SCAN": {"on_each_member's_sign": {"agree": 3, "disagree": 0}, "on_each_pair's_order": {"agree": 3, "disagree": 0}, "mean_difference": -0.0207, "mean_absolute_difference_as_percent_of_the_mean_size": 15.4, "mean_absolute_difference_in_changes_between_members_as_percent_of_their_mean_size": 18.6}, "LAK against r²SCAN": {"on_each_member's_sign": {"agree": 3, "disagree": 0}, "on_each_pair's_order": {"agree": 3, "disagree": 0}, "mean_difference": -0.0127, "mean_absolute_difference_as_percent_of_the_mean_size": 9.4, "mean_absolute_difference_in_changes_between_members_as_percent_of_their_mean_size": 4.1}, "HSE06 against r²SCAN": {"on_each_member's_sign": {"agree": 2, "disagree": 0}, "on_each_pair's_order": {"agree": 1, "disagree": 0}, "mean_difference": -0.036, "mean_absolute_difference_as_percent_of_the_mean_size": 23.2, "mean_absolute_difference_in_changes_between_members_as_percent_of_their_mean_size": 11.4}}}, {"quantity": "the change in the gap once the lattice is free, in eV", "methods_and_checks": ["Plane-wave PAW calculations in VASP 6.6.1 (our patched build) of ordered supercells with the undoped lattice, on r²SCAN's structures (with rVV10 in a layered host), with no spin–orbit coupling. Our own script unfolds their bands onto the host's. None of these functionals has the carriers' dynamical screening, which narrows a real doped crystal's gap, and only the hybrid has part of their exchange. The gap's narrowing by carriers missed our check: for Si in β-Ga₂O₃ and Zn in GaAs, HSE06 gave only about 12% of that inferred from measurements, and the meta-GGAs about 5%. For 11 isovalent dopants in tetrahedral hosts and In₂O₃, HSE06's change of gap, with the lattice free, always had the measured sign, and a median error of 0.02 eV, or 18% (15 to 34% in the meta-GGAs). It missed our check on the differences between one host's dopants. The array's shape matters. For 147 dopants in two shapes of cell, scaled to one concentration, r²SCAN's change of gap differed by a median of 0.012 eV (28% of it), and for one in ten by over 0.04 eV, or more than its own size. The edges are the host's own, at Γ and at 0.86 of the way from Γ to X, and each is the mean of any states that the dopant splits, at one k-point of the cell. Its own states, a split-off one or another valley may lie further into the gap. To that is added the undoped host's change of gap, in r²SCAN, under the strain that would free the doped cell."], "members": [{"member": "1.56% of the P sites (3.9×10²⁰ cm⁻³)", "r²SCAN": -0.09, "TASK": -0.104, "LAK": -0.102}, {"member": "3.12% of the P sites (7.7×10²⁰ cm⁻³)", "HSE06": -0.148, "r²SCAN": -0.115, "TASK": -0.133, "LAK": -0.127}, {"member": "6.25% of the P sites (1.5×10²¹ cm⁻³)", "note": "In HSE06, r²SCAN, TASK and LAK it mixes so much with the band that its mass is rough.", "HSE06": -0.222, "r²SCAN": -0.182, "TASK": -0.212, "LAK": -0.196}], "agreement": {"margin": 0.01, "all methods": {"on_each_member's_sign": {"agree": 3, "disagree": 0}, "on_each_pair's_order": {"agree": 3, "disagree": 0}}, "TASK against r²SCAN": {"on_each_member's_sign": {"agree": 3, "disagree": 0}, "on_each_pair's_order": {"agree": 3, "disagree": 0}, "mean_difference": -0.0207, "mean_absolute_difference_as_percent_of_the_mean_size": 16.0, "mean_absolute_difference_in_changes_between_members_as_percent_of_their_mean_size": 17.4}, "LAK against r²SCAN": {"on_each_member's_sign": {"agree": 3, "disagree": 0}, "on_each_pair's_order": {"agree": 3, "disagree": 0}, "mean_difference": -0.0127, "mean_absolute_difference_as_percent_of_the_mean_size": 9.8, "mean_absolute_difference_in_changes_between_members_as_percent_of_their_mean_size": 2.2}, "HSE06 against r²SCAN": {"on_each_member's_sign": {"agree": 2, "disagree": 0}, "on_each_pair's_order": {"agree": 1, "disagree": 0}, "mean_difference": -0.0365, "mean_absolute_difference_as_percent_of_the_mean_size": 24.6, "mean_absolute_difference_in_changes_between_members_as_percent_of_their_mean_size": 10.4}}}, {"quantity": "the Fermi level's depth into the valence band, in eV", "methods_and_checks": ["Plane-wave PAW calculations in VASP 6.6.1 (our patched build) of ordered supercells with the undoped lattice, on r²SCAN's structures (with rVV10 in a layered host), with no spin–orbit coupling. Our own script unfolds their bands onto the host's. The rise of the absorption edge, or of the Fermi level over the valence edge, missed our check: for 10 donors in oxides and GaN, HSE06's was always above the measured one, by a median of 0.24 eV, or 82%, and the meta-GGAs' by 0.23 to 0.29 eV. It had the right order in 39 of the 41 pairs of one lab's samples that differ by over 0.05 eV. Between two shapes of cell, for 120 donors and acceptors in r²SCAN, the dopant's effect on the Fermi level differed by a median of 0.006 eV (2% of its depth), and for one in ten by over 0.04 eV (9%). Its effect on the mass differed by under 4% of the mass for nine in ten."], "members": [{"member": "1.56% of the P sites (3.9×10²⁰ cm⁻³)", "r²SCAN": 0.128, "TASK": 0.135, "LAK": 0.12}, {"member": "3.12% of the P sites (7.7×10²⁰ cm⁻³)", "HSE06": 0.2, "r²SCAN": 0.196, "TASK": 0.206, "LAK": 0.183}, {"member": "6.25% of the P sites (1.5×10²¹ cm⁻³)", "note": "In HSE06, r²SCAN, TASK and LAK it mixes so much with the band that its mass is rough.", "HSE06": 0.288, "r²SCAN": 0.285, "TASK": 0.3, "LAK": 0.267}], "agreement": {"margin": 0.03, "all methods": {"on_each_member's_sign": {"agree": 3, "disagree": 0}, "on_each_pair's_order": {"agree": 3, "disagree": 0}}, "TASK against r²SCAN": {"on_each_member's_sign": {"agree": 3, "disagree": 0}, "on_each_pair's_order": {"agree": 3, "disagree": 0}, "mean_difference": 0.0107, "mean_absolute_difference_as_percent_of_the_mean_size": 5.3, "mean_absolute_difference_in_changes_between_members_as_percent_of_their_mean_size": 5.1}, "LAK against r²SCAN": {"on_each_member's_sign": {"agree": 3, "disagree": 0}, "on_each_pair's_order": {"agree": 3, "disagree": 0}, "mean_difference": -0.013, "mean_absolute_difference_as_percent_of_the_mean_size": 6.4, "mean_absolute_difference_in_changes_between_members_as_percent_of_their_mean_size": 6.4}, "HSE06 against r²SCAN": {"on_each_member's_sign": {"agree": 2, "disagree": 0}, "on_each_pair's_order": {"agree": 1, "disagree": 0}, "mean_difference": 0.0035, "mean_absolute_difference_as_percent_of_the_mean_size": 1.5, "mean_absolute_difference_in_changes_between_members_as_percent_of_their_mean_size": 1.1}}}, {"quantity": "the holes' optical mass, in free electron masses", "methods_and_checks": ["Plane-wave PAW calculations in VASP 6.6.1 (our patched build) of ordered supercells with the undoped lattice, on r²SCAN's structures (with rVV10 in a layered host), with no spin–orbit coupling. Our own script unfolds their bands onto the host's. The masses missed our check against measured plasma energies: for 10 pairs of host and dopant, HSE06's median error was 32%, and the meta-GGAs' 19 to 34%. In HSE06, Mo in In₂O₃ got no mass, and counts as a miss. P in Ge was within 1%, Sn in In₂O₃ about 10% too light, C in GaAs 45% too heavy, and Nb in SrTiO₃ 65% too light. Two labs' masses for Al in ZnO themselves differ by a factor of 1.8. Between two shapes of cell, for 120 donors and acceptors in r²SCAN, the dopant's effect on the Fermi level differed by a median of 0.006 eV (2% of its depth), and for one in ten by over 0.04 eV (9%). Its effect on the mass differed by under 4% of the mass for nine in ten."], "members": [{"member": "1.56% of the P sites (3.9×10²⁰ cm⁻³)", "r²SCAN": 0.47, "TASK": 0.455, "LAK": 0.521}, {"member": "3.12% of the P sites (7.7×10²⁰ cm⁻³)", "HSE06": 0.445, "r²SCAN": 0.453, "TASK": 0.434, "LAK": 0.487}, {"member": "6.25% of the P sites (1.5×10²¹ cm⁻³)", "note": "In HSE06, r²SCAN, TASK and LAK it mixes so much with the band that its mass is rough.", "HSE06": 0.455, "r²SCAN": 0.468, "TASK": 0.446, "LAK": 0.495}], "agreement": {"margin": 0.04, "all methods": {"on_each_member's_sign": {"agree": 3, "disagree": 0}, "on_each_pair's_order": {"agree": 0, "disagree": 0, "too_close_to_tell": 3}}, "TASK against r²SCAN": {"on_each_member's_sign": {"agree": 3, "disagree": 0}, "on_each_pair's_order": {"agree": 0, "disagree": 0, "too_close_to_tell": 3}, "mean_difference": -0.0187, "mean_absolute_difference_as_percent_of_the_mean_size": 4.0, "mean_absolute_difference_in_changes_between_members_as_percent_of_their_mean_size": null}, "LAK against r²SCAN": {"on_each_member's_sign": {"agree": 3, "disagree": 0}, "on_each_pair's_order": {"agree": 0, "disagree": 0, "too_close_to_tell": 3}, "mean_difference": 0.0373, "mean_absolute_difference_as_percent_of_the_mean_size": 8.1, "mean_absolute_difference_in_changes_between_members_as_percent_of_their_mean_size": null}, "HSE06 against r²SCAN": {"on_each_member's_sign": {"agree": 2, "disagree": 0}, "on_each_pair's_order": {"agree": 0, "disagree": 0, "too_close_to_tell": 1}, "mean_difference": -0.0105, "mean_absolute_difference_as_percent_of_the_mean_size": 2.3, "mean_absolute_difference_in_changes_between_members_as_percent_of_their_mean_size": null}}}, {"quantity": "the holes' optical mass over that of the undoped host's rigid bands with as many, less one, in %", "methods_and_checks": ["Plane-wave PAW calculations in VASP 6.6.1 (our patched build) of ordered supercells with the undoped lattice, on r²SCAN's structures (with rVV10 in a layered host), with no spin–orbit coupling. Our own script unfolds their bands onto the host's. Between two shapes of cell, for 120 donors and acceptors in r²SCAN, the dopant's effect on the Fermi level differed by a median of 0.006 eV (2% of its depth), and for one in ten by over 0.04 eV (9%). Its effect on the mass differed by under 4% of the mass for nine in ten."], "members": [{"member": "1.56% of the P sites (3.9×10²⁰ cm⁻³)", "r²SCAN": 9.0, "TASK": 10.0, "LAK": 12.0}, {"member": "3.12% of the P sites (7.7×10²⁰ cm⁻³)", "HSE06": 0.0, "r²SCAN": 1.0, "TASK": 1.0, "LAK": 1.0}, {"member": "6.25% of the P sites (1.5×10²¹ cm⁻³)", "note": "In HSE06, r²SCAN, TASK and LAK it mixes so much with the band that its mass is rough.", "HSE06": -3.0, "r²SCAN": -2.0, "TASK": -2.0, "LAK": -2.0}], "agreement": {"margin": 8.0, "all methods": {"on_each_member's_sign": {"agree": 1, "disagree": 0, "too_close_to_tell": 2}, "on_each_pair's_order": {"agree": 1, "disagree": 0, "too_close_to_tell": 2}}, "TASK against r²SCAN": {"on_each_member's_sign": {"agree": 1, "disagree": 0, "too_close_to_tell": 2}, "on_each_pair's_order": {"agree": 1, "disagree": 0, "too_close_to_tell": 2}, "mean_difference": 0.333, "mean_absolute_difference_as_percent_of_the_mean_size": null, "mean_absolute_difference_in_changes_between_members_as_percent_of_their_mean_size": null}, "LAK against r²SCAN": {"on_each_member's_sign": {"agree": 1, "disagree": 0, "too_close_to_tell": 2}, "on_each_pair's_order": {"agree": 1, "disagree": 0, "too_close_to_tell": 2}, "mean_difference": 1.0, "mean_absolute_difference_as_percent_of_the_mean_size": null, "mean_absolute_difference_in_changes_between_members_as_percent_of_their_mean_size": null}, "HSE06 against r²SCAN": {"on_each_member's_sign": {"agree": 0, "disagree": 0, "too_close_to_tell": 2}, "on_each_pair's_order": {"agree": 0, "disagree": 0, "too_close_to_tell": 1}, "mean_difference": -1.0, "mean_absolute_difference_as_percent_of_the_mean_size": null, "mean_absolute_difference_in_changes_between_members_as_percent_of_their_mean_size": null}}}, {"quantity": "the lattice's mean linear strain over the dopants' density, in Å³", "methods_and_checks": ["r²SCAN in VASP 6.6.1 (our patched build): the stress of an ordered supercell, relaxed at the undoped lattice, over the host's stiffness. Against measured lattices, for 17 dopants in Si, Ge, diamond, GaAs, GaSb and two oxides, the median error in the strain over the dopants' density was 0.25 Å³, or 9%, with every sign right, which passed our check. In those oxides, Nb's in SrTiO₃ was 1% too large, and Sn's in In₂O₃ 37% too small. It has no layered host."], "members": [{"member": "1.56% of the P sites (3.9×10²⁰ cm⁻³)", "r²SCAN": 1.19}, {"member": "3.12% of the P sites (7.7×10²⁰ cm⁻³)", "r²SCAN": 1.17}, {"member": "6.25% of the P sites (1.5×10²¹ cm⁻³)", "note": "In HSE06, r²SCAN, TASK and LAK it mixes so much with the band that its mass is rough.", "r²SCAN": 1.11}]}]}